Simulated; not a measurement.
{"formula": "Y2Sc4Al3N3", "space_group": "C2/c", "property": "relaxed structure and formation energy", "method": {"name": "r²SCAN", "program": "dft", "known_error": "On compounds other than oxides and halides in our tests, it missed measured formation enthalpies by 0.06 eV per atom and volumes by 1.6% on average. Its competing phases and elements may have used any of our builds. Put on one zero, their energies agreed within 0.13 meV per atom in nine of ten, but about one magnetic run in fifty ended in another state."}, "notes": ["A learned potential took the relaxation's first steps, and DFT finished it. No distortion of lower symmetry was looked for, except any that an order of spins or orbitals brings, so the crystal may be unstable against one.", "The hull is built from a list of measured and predicted phases of these elements, in the same method. Most of those were relaxed by a learned potential and then loosely by DFT, which in a few left the potential's cell as it was.", "In our tests the cohesive energies of 22 transition metals missed by 0.4 eV per atom on average, and a compound carries its elements' errors in proportion.", "A label such as Sc1 counts that element's sites, in the structure's order.", "The formation energy is relative to hcp Y (ferromagnetic in r²SCAN, unlike the real metal; the moments lower that metal by about 40 meV per Y atom), hcp Sc (ferromagnetic in r²SCAN, unlike the real metal; the moments lower that metal by about 40 meV per Sc atom), fcc Al and N₂ molecules.", "Our list of phases has no other structure of this formula, so none was compared."], "caution": "Some of these results are doubtful; see the notes after them.", "values": {"formation_energy_eV_per_atom": -1.283, "energy_above_hull_meV_per_atom": 68, "cohesive_energy_eV_per_atom": 5.41, "band_gap_eV": 0.0, "states_at_fermi_level_per_eV_per_atom": 0.21, "unenhanced_sommerfeld_coefficient_mJ_per_K2_per_mol_of_atoms": 0.48, "density_g_per_cm3": 3.96, "volume_Å3_per_atom": 16.81, "magnetic_order": "none", "dimensions_of_bonding": 3, "is_polar": false, "nearest_neighbours_Å": {"Sc–N": 2.18, "Y–N": 2.5, "Al–Al": 2.84}, "neighbours": {"Y": "3 N (1 at 2.50 and 2 at 2.51 Å), 8 Sc at 3.27 to 3.34 Å and 6 Al at 3.38 to 3.55 Å", "Sc1 and Sc2": "3 N at 2.18 to 2.22 Å, 3 Al at 2.96 to 2.99 Å, 5 Sc at 2.97 to 3.31 Å and 4 Y at 3.27 to 3.34 Å", "Al1 and Al2": "4 Al at 2.84 Å, 4 Sc at 2.96 to 2.99 Å and 4 Y at 3.38 to 3.55 Å", "N1 and N2": "4 Sc at 2.18 to 2.22 Å and 2 Y at 2.50 to 2.51 Å [NSc₄Y₂ octahedron, angles 85 to 97°]"}, "shortest_distances_of_other_pairs_Å": {"Y–Y": 3.77}, "lowest_mixture_of_other_formulas": [{"formula": "ScN", "space_group": "Fm-3m", "share_of_atoms": 0.333, "formation_energy_eV_per_atom": -2.18, "structure_is_from": "the Materials Project"}, {"formula": "Sc3AlN", "space_group": "Pm-3m", "share_of_atoms": 0.278, "formation_energy_eV_per_atom": -1.197, "structure_is_by_analogy": true}, {"formula": "YAl2", "space_group": "Fd-3m", "share_of_atoms": 0.25, "formation_energy_eV_per_atom": -0.581, "structure_is_from": "the Materials Project"}, {"formula": "Y3AlN", "space_group": "Pm-3m", "share_of_atoms": 0.139, "formation_energy_eV_per_atom": -1.059, "structure_is_by_analogy": true}], "energy_above_that_mixture_meV_per_atom": 68}, "structure": {"cell": {"a": 9.82, "b": 5.671, "c": 14.864, "beta": 102.97}, "sites": [["Y", "8f", 0.0446, 0.0831, 0.8874], ["Sc", "8f", 0.109, 0.4097, 0.0785], ["Sc", "8f", 0.2271, 0.4188, 0.4215], ["Al", "4e", 0, 0.4308, 0.25], ["Al", "8f", 0.2424, 0.1576, 0.2501], ["N", "4c", 0.25, 0.25, 0], ["N", "8f", 0.0847, 0.2539, 0.5001]], "relaxed_in": "r²SCAN", "before_relaxation": {"source": "a calculated one from the Open Quantum Materials Database", "space_group": "C2/c", "cell": {"a": 9.825, "b": 5.673, "c": 14.859, "beta": 103.02}, "sites": [["Y", "8f", 0.0442, 0.0832, 0.887], ["Sc", "8f", 0.1091, 0.4095, 0.0786], ["Sc", "8f", 0.227, 0.4188, 0.4214], ["Al", "4e", 0, 0.4302, 0.25], ["Al", "8f", 0.2423, 0.1571, 0.25], ["N", "4c", 0.25, 0.25, 0], ["N", "8f", 0.0846, 0.2538, 0.5]]}}, "notes_on_the_results": {"notes": ["The states at the Fermi level are averaged over about 0.1 eV. Its bands overlap so little that this average may be what gives it most of them, so they and the Sommerfeld coefficient are only rough.", "Through its 3 N, Y shares edges with 1 Y and 2 Sc, and corners with 1 Y (Y–N–Y 180°) and 8 Sc. Through its 3 N, each Sc shares edges with 1 Y and 2 Sc, and corners with 4 Y and 5 Sc (Sc–N–Sc 94 to 180°). That count leaves out Al.", "No lower state came from starting with parallel spins.", "It has no gap, as the valence and conduction bands overlap, by at least 0.19 eV."]}, "run_times": {"relaxation_and_ground_state": ["The learned potential PET-MAD, first guess at the structure, which DFT may not use (24 atoms): 13 s on 4 vCPUs (Intel Xeon).", "r²SCAN single point, 5 runs (24 atoms): from 6 s (72 k-points, light settings) to 21 s (243 k-points) on 16 vCPUs (AMD EPYC), summing to 70 s.", "r²SCAN relaxation (24 atoms, 98 k-points, 6 steps): 12 s on 16 vCPUs (AMD EPYC).", "r²SCAN single point with band energies, 3 runs (24 atoms, 120 k-points): from 8 s (bands at 15 k-points) to 37 s (bands at 164 k-points) on 16 vCPUs (AMD EPYC), summing to 59 s.", "Together these used 38 vCPU-minutes."]}}